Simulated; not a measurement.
{"formula": "Ba3Lu4O9", "space_group": "R3", "property": "surface energy and band edges", "of": {"face": "(1 0 -1 4)", "terminations": ["Lu, with 2 O at 0.34 Å, BaO at 0.80 Å, Lu at 0.98 Å, O at 1.32 Å, O at 1.65 Å, Lu at 2.00 Å, BaO at 2.17 Å, 2 O at 2.67 Å, Lu at 2.97 Å and BaO at 3.46 Å beneath it as cut", "BaO, with Lu at 0.48 Å beneath it as cut"]}, "method": {"name": "r²SCAN on a slab, with HSE06 for the band edges that are marked so", "program": "dft", "known_error": "We haven't tested such a face's values against measurement."}, "notes": ["The slab's two sides differ, so its energy and stress are their means, and any pair of numbers is in the order of the terminations.", "The slab is bare and stoichiometric. A learned potential (PET-OMat) chose its cut and starting positions, from which r²SCAN relaxed it, with its middle held. A reconstruction may have been missed.", "The remaining notes are on the crystal's structure and ground state.", "The gap in r²SCAN is typically 20 to 30% too narrow, by our tests."], "caution": "Some of these results are doubtful; see the notes after them.", "structure": {"cell": {"a": 5.999, "c": 24.866}, "sites": [["Ba", "3a", 0, 0, 0], ["Ba", "3a", 0, 0, 0.1617], ["Ba", "3a", 0, 0, 0.5829], ["Lu", "3a", 0, 0, 0.2987], ["Lu", "3a", 0, 0, 0.4234], ["Lu", "3a", 0, 0, 0.7373], ["Lu", "3a", 0, 0, 0.8623], ["O", "9b", 0.0009, 0.5413, 0.5808], ["O", "9b", 0.0137, 0.4429, 0.0247], ["O", "9b", 0.1133, 0.7645, 0.4684]], "relaxed_in": "r²SCAN", "starting_structure": "a calculated one from the Materials Project", "slab": {"atoms": 80, "thickness_A": 19.9, "surface_cell": {"a": 6.0, "b": 10.8, "gamma": 90.0}}}, "values": {"mean_surface_energy_J_per_m2": 1.19, "ionisation_energy_eV": null, "electron_affinity_eV": null, "mean_tensile_surface_stress_averaged_over_directions_N_per_m": 0.8, "outer_atoms_move_out_from_slab_middle_A": [{"Lu": -0.09}, {"Ba": 0.02, "O": 0.11}]}, "ground_state": {"method": "r²SCAN", "program": "dft", "energy_above_hull_meV_per_atom": 0, "magnetic_order": "none"}, "notes_on_the_results": {"notes": ["Once relaxed, the slab seems to have an electric field inside, which tilts its levels from one face to the other. So its levels are unreliable, and aren't given as values.", "Relaxing moves O atoms by up to 1.2 Å, so the values are of a face that has rearranged, and may no longer end as it was cut.", "The cut breaks 10.8 Lu–O (2.17 to 2.36 Å) and 7.7 Ba–O (2.69 to 3.25 Å) bonds per nm², besides 6.2 Ba–O (3.39 to 3.43 Å) contacts, for the two new faces together.", "Another cut of this face gives 1.21 J/m², as the mean of its two sides."]}, "run_times": {"this_property": ["The learned potential PET-OMat, screening and relaxations of candidate slabs, 5 runs (at most 128 atoms): from 80 s (1 face) to 10 min (14 faces) on 16 vCPUs (AMD EPYC), summing to 20 min.", "r²SCAN single point, 26 runs: from 28 s (32 atoms, 28 k-points) to 42 min (80 atoms, 50 k-points, cell with vacuum) on 16 vCPUs, summing to 2.1 h.", "r²SCAN single point, 6 runs: from 15 s (16 atoms, 48 k-points) to 76 s (32 atoms, 6 k-points, cell with vacuum) on 4 vCPUs (AMD EPYC), summing to 2.9 min.", "r²SCAN single point (160 atoms, 25 k-points, cell with vacuum): 38 min on 32 vCPUs (AMD EPYC).", "r²SCAN relaxation in a fixed cell, 8 runs (cell with vacuum): from 2.2 min (32 atoms, 6 k-points, 6 steps) to 2.4 h (160 atoms, 4 k-points, 9 steps) on 16 vCPUs, summing to 3.8 h.", "r²SCAN single point with band energies, 4 runs (cell with vacuum): from 3.6 min (48 atoms, 12 k-points, bands at 29 k-points) to 43 min (160 atoms, 4 k-points, bands at 14 k-points) on 16 vCPUs (AMD EPYC), summing to 71 min.", "r²SCAN single point with band energies, 2 runs (16 atoms, bands at 1 k-point): 6 s (25 k-points) and 21 s (32 k-points) on 4 vCPUs (AMD EPYC).", "HSE06 single point with band energies (16 atoms, 25 k-points, bands at 2 k-points): 92 s on 16 vCPUs (Intel Xeon).", "HSE06 single point, 3 runs (6 k-points, cell with vacuum): from 12 min (32 atoms) to 39 min (48 atoms) on 16 vCPUs (AMD EPYC), summing to 71 min.", "Together these used 159 vCPU-hours.", "These runs were for 9 cuts of its faces together."]}}